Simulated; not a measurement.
{"formula": "EuAgSb", "space_group": "P6_3/mmc", "property": "orbital make-up of the electronic states", "method": {"name": "r²SCAN+rVV10, with Löwdin's projections of the states", "program": "our DFT code", "known_error": "In our tests on 61 crystals, our DFT code and VASP agreed within 0.05 eV on a centre and 1 point on a share nine times in ten, but another choice of orbitals often changes a share by 10 to 60% of itself, and typically moves a centre by 0.1 eV, or by 0.3 for an early metal's d and 0.7 for a metal's p."}, "notes": ["Our DFT code projects the states on free atoms' orbitals, made orthogonal by Löwdin's method, and our own script averages over energy, so counts and shares are approximate.", "A shell's centre is the mean energy of the middle 80% of its filled states, over all its element's atoms, and its marks are the means around their 10% and 90% points. Its count includes its share of the bonds, so a formally empty shell has one too.", "Energies are from the Fermi level, and states are counted down to −12 eV, or −17 for Eu 5d, Sb 5s and Sb 5p. A shell may have gaps between its marks, so its centre is a mean and needn't be a level. Weight in a distant band can pull a mark far out, and the centre too.", "Densities of states are of both spins, and are converged to about 5%, except beside narrow peaks and in dips. Those at the Fermi level are averaged over about 0.1 eV, so beside a steep edge they take in its tail.", "The rest of the states lies in shells that aren't named, such as most elements' outer s, or in no orbital, as between the atoms. Most metals' empty p shells aren't projected on, so their neighbours' counts and shares take in part of that weight.", "The d shell of Eu is wide enough to take in part of the neighbours' states, so its weight in the filled states and at the Fermi level can be too high.", "These states are calculated without spin–orbit coupling, which would split Eu 4f and Sb 5p.", "The remaining notes are on the crystal's structure and ground state.", "r²SCAN puts Eu's filled 4f levels too high, which narrows the gap of a compound of divalent Eu or closes it, and its volume can be 5% too small."], "caution": "The crystal's structure or ground state is in some doubt; see the notes after the results.", "structure": {"cell": {"a": 4.745, "c": 8.111}, "sites": [["Eu", "2a", 0, 0, 0], ["Ag", "2c", "1/3", "2/3", 0.25], ["Sb", "2d", "1/3", "2/3", 0.75]], "relaxed_in": "r²SCAN+rVV10", "starting_structure": "a measured one from the Crystallography Open Database"}, "values": {"filled_shells": {"Eu 5d": {"electrons_per_atom": 1.6, "centre_eV": null, "lower_mark_eV": null, "upper_mark_eV": -1.0}, "Eu 4f": {"electrons_per_atom": 6.9, "centre_eV": -0.33, "lower_mark_eV": -0.4, "upper_mark_eV": -0.3}, "Ag 4d": {"electrons_per_atom": 9.8, "centre_eV": -5.52, "lower_mark_eV": -6.0, "upper_mark_eV": -4.5}, "Sb 5s": {"electrons_per_atom": 1.5, "centre_eV": -9.98, "lower_mark_eV": -10.4, "upper_mark_eV": -6.7}, "Sb 5p": {"electrons_per_atom": 3.9, "centre_eV": -2.83, "lower_mark_eV": -5.8, "upper_mark_eV": -1.4}}, "states_at_the_fermi_level_per_eV_per_atom": 0.16, "mean_states_per_eV_per_atom_in_ranges_from_the_fermi_level": {"−1.5 to 0 eV": 1.73, "−0.3 to 0 eV": 2.22, "0 to 0.3 eV": 0.14, "0 to 1.5 eV": 0.41}, "shares_at_the_fermi_level_percent": {"Eu 4f": 55, "Eu 5d": 26, "Sb 5p": 11, "Ag 4d": 2, "Sb 5s": 1, "the rest": 5}, "states_at_the_fermi_level_per_eV_per_atom_of_its_element": {"Eu 5d": 0.12, "Eu 4f": 0.26, "Ag 4d": 0.012, "Sb 5s": 0.005, "Sb 5p": 0.053}}, "ground_state": {"method": "r²SCAN+rVV10", "program": "our DFT code", "energy_above_hull_meV_per_atom": 0, "magnetic_order": "ferromagnetic"}, "notes_on_the_results": {"notes": ["Part of Eu 5d lies far down, among the s bands, which pull its lower mark down to −9.3 eV, and can pull its centre too, which comes out at −3.50 eV, so neither is given as a value.", "Within 1.5 eV of the Fermi level the density of states, per eV and atom and averaged over about 0.1 eV, is highest (10.41) at −0.35 eV. It stays above half of that from −0.42 to −0.23 eV. Within 1.5 eV of the Fermi level it is lowest (0.036) at −0.70 eV.", "The remaining notes are on the crystal's structure and ground state.", "Spin–orbit coupling takes the ground state's density of states at the Fermi level from 0.16 to 0.39 per eV per atom.", "r²SCAN+rVV10 can choose the wrong magnetic order in a metal."]}, "run_times": {"this_property": ["Our DFT code, r²SCAN+rVV10 single point with density of states (6 atoms, 405 k-points, 2,048-point k-mesh for the density of states, spin-polarised): 26 s on 16 vCPUs (AMD EPYC)."]}}